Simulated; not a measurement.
{"formula": "PbY5Te4", "space_group": "I4/m", "property": "relaxed structure and formation energy", "method": {"name": "r²SCAN+rVV10", "program": "dft"}, "notes": ["A learned potential took the relaxation's first steps, and DFT finished it. No distortion of lower symmetry was looked for, except any that an order of spins or orbitals brings, so the crystal may be unstable against one.", "The values with spin–orbit coupling rest on a further run, with no atom moved. All the others leave it out.", "The hull is built from a list of measured and predicted phases of these elements, in the same method. Most of those were relaxed by a learned potential and then loosely by DFT, which in a few left the potential's cell as it was.", "In our tests the cohesive energies of 22 transition metals missed by 0.4 eV per atom on average, and a compound carries its elements' errors in proportion.", "Without spin–orbit coupling, which lowers free atoms of Tl, Pb, Bi and Po, the cohesive energy is too high.", "The states at the Fermi level are averaged over about 0.1 eV.", "A label such as Y1 counts that element's sites, in the structure's order.", "The formation energy is relative to fcc Pb, hcp Y (ferromagnetic in r²SCAN+rVV10, unlike the real metal; the moments lower that metal by about 40 meV per Y atom) and trigonal Te.", "Our list of phases has no other structure of this formula, so none was compared."], "structure": {"cell": {"a": 9.764, "c": 6.16}, "sites": [["Pb", "2a", 0, 0, 0], ["Y", "2b", 0, 0, 0.5], ["Y", "8h", 0.1003, 0.2934, 0], ["Te", "8h", 0.1975, 0.5975, 0]], "relaxed_in": "r²SCAN+rVV10", "before_relaxation": {"source": "a calculated one from the Alexandria database", "space_group": "I4/m", "cell": {"a": 9.828, "c": 6.19}, "sites": [["Pb", "2a", 0, 0, 0], ["Y", "2b", 0, 0, 0.5], ["Y", "8h", 0.1009, 0.2945, 0], ["Te", "8h", 0.1978, 0.5977, 0]]}}, "values": {"formation_energy_eV_per_atom": -1.443, "energy_above_hull_meV_per_atom": 7, "cohesive_energy_eV_per_atom": 4.93, "band_gap_eV": 0.0, "states_at_fermi_level_per_eV_per_atom": 0.43, "unenhanced_sommerfeld_coefficient_mJ_per_K2_per_mol_of_atoms": 1.02, "density_g_per_cm3": 6.57, "volume_Å3_per_atom": 29.37, "magnetic_order": "none", "formation_energy_with_spin_orbit_eV_per_atom": -1.444, "band_gap_with_spin_orbit_eV": 0.0, "states_at_fermi_level_with_spin_orbit_per_eV_per_atom": 0.43, "dimensions_of_bonding": 3, "is_polar": false, "nearest_neighbours_Å": {"Pb–Y": 3.03, "Y–Te": 3.08}, "neighbours": {"Pb": "6 Y (4 at 3.03 and 2 at 3.08 Å) [octahedron]", "Y1": "2 Pb at 3.08 Å and 4 Te at 3.10 Å", "Y2": "1 Pb at 3.03 Å and 5 Te (2 at 3.08, 2 at 3.10 and 1 at 3.12 Å)", "Te": "6 Y (2 at 3.08, 3 at 3.10 and 1 at 3.12 Å)"}, "lowest_mixture_of_other_formulas": [{"formula": "PbY3Te2", "space_group": "C2/c", "share_of_atoms": 0.6, "formation_energy_eV_per_atom": -1.366, "structure_is_from": "Alexandria"}, {"formula": "YTe", "space_group": "P6_3/mmc", "share_of_atoms": 0.4, "formation_energy_eV_per_atom": -1.578, "structure_is_by_analogy": true}], "energy_above_that_mixture_meV_per_atom": 7}, "notes_on_the_results": {"notes": ["Through its 4 Te, Y1 shares edges with 4 Y, and corners with 12 Y (Y–Te–Y 89 to 178°). Through its 5 Te, Y2 shares edges with 8 Y, and corners with 9 Y (Y–Te–Y 87 to 180°). That count leaves out Pb.", "The YTe in the mixture lies 35 meV per atom below a measured form, which is in space group Fm-3m (COD 9008769).", "The relaxed crystal is itself among the listed phases, one from Alexandria.", "No lower state came from starting with parallel spins."], "on_the_method": {"known_error": "On compounds with a large volume per atom in our tests, it missed measured formation enthalpies by 0.06 eV per atom and volumes by 1.7% on average. Its competing phases and elements may have used any of our builds. Put on one zero, their energies agreed within 0.13 meV per atom in nine of ten, but about one magnetic run in fifty ended in another state."}}, "run_times": {"relaxation_and_ground_state": ["The learned potential PET-MAD, first guess at the structure, which DFT may not use (10 atoms): 14 s on 4 vCPUs (AMD EPYC).", "r²SCAN+rVV10 single point, 5 runs (10 atoms): from 7 s (32 k-points, spin-polarised) to 23 s (320 k-points) on 4 vCPUs, summing to 69 s.", "r²SCAN+rVV10 relaxation (10 atoms, 160 k-points, 5 steps): 41 s on 4 vCPUs (Intel Xeon Platinum 8375C).", "r²SCAN+rVV10 single point with band energies (10 atoms, 160 k-points, bands at 112 k-points): 19 s on 4 vCPUs (AMD EPYC 9R45).", "r²SCAN+rVV10 single point with density of states (10 atoms, 81 k-points, 648-point k-mesh for the density of states): 20 s on 4 vCPUs (Intel Xeon 6975P-C).", "r²SCAN+rVV10+SOC single point with density of states (10 atoms, 81 k-points, 648-point k-mesh for the density of states): 22 s on 16 vCPUs (Intel Xeon 6975P-C).", "Together these used 17 vCPU-minutes."]}}